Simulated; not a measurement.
{"formula": "PbSnO4", "space_group": "Cmmm", "property": "effective masses", "method": {"name": "r²SCAN without spin–orbit coupling or phonons, as the bare bands' conductivity masses, averaged over each edge's carriers at 300 K", "program": "The DFT code and BoltzTraP2 26.3.1"}, "notes": ["A carrier's mass is the harmonic mean over directions.", "The distance to the next band is the least at one k-point, among the states within 0.1 eV of the edge.", "Coordinates of k are in the reciprocal axes of the conventional cell.", "The remaining notes are on the crystal's structure and ground state.", "The gap of an oxide of Zn, Cd, In or tetravalent Sn in r²SCAN is often half the real one."], "caution": "Some of these results are doubtful; see the notes after them.", "structure": {"cell": {"a": 6.885, "b": 6.914, "c": 3.291}, "sites": [["Pb", "2a", 0, 0, 0], ["Sn", "2c", 0.5, 0, 0.5], ["O", "4h", 0.2017, 0, 0.5], ["O", "4i", 0, 0.3143, 0]], "relaxed_in": "r²SCAN", "starting_structure": "a calculated one, made by putting other elements into a structure from the Materials Project or the Crystallography Open Database and relaxing it with the learned potential PET-OMat"}, "values": {"electron_mass_mₑ": 0.14, "electron_masses_by_direction_mₑ": {"along c": 0.13, "along b": 0.14, "along a": 0.15}, "electron_density_of_states_mass_mₑ": 0.14, "effective_density_of_conduction_states_at_300_K_per_cm3": 1.3e+18, "conduction_bottom_at": "Γ", "distance_to_the_next_conduction_band_eV": "over 5", "hole_mass_mₑ": 1.8, "hole_masses_by_direction_mₑ": {"along a": 1.6, "along b": 1.7, "along c": 2.1}, "hole_density_of_states_mass_mₑ": 1.7, "effective_density_of_valence_states_at_300_K_per_cm3": 5.5e+19, "valence_top_at": "Γ", "distance_to_the_next_valence_band_eV": 0.47}, "ground_state": {"method": "r²SCAN", "program": "dft", "energy_above_hull_meV_per_atom": 17, "magnetic_order": "none"}, "notes_on_the_results": {"notes": ["Electrons, whose edge lies at Γ: 0.13 mₑ along c, 0.14 along b and 0.15 along a, with a harmonic mean of 0.14. Their density-of-states mass, with all bands and valleys, is 0.14 mₑ. At the edge's own wavevector, the next band lies 5.69 eV higher. Among the states within 0.1 eV of the edge, that vertical distance falls to about 5.57 eV.", "HSE06 puts the valence top at zone-boundary point k = (0.5, 0.5, 0.5), so the holes' masses may differ from these.", "The gap of these bands, 0.24 eV, is well under HSE06's with spin–orbit coupling, 1.21, so a light band's mass is probably too light."], "on_the_method": {"known_error": "These bands' gap is far from HSE06's, which our tests don't cover, and a light band's mass can then be off by a factor of two or more."}}, "run_times": {"this_property": ["r²SCAN single point with band energies, 5 runs (6 atoms, 300 k-points): from 13 s (bands at 124 k-points) to 15 s (bands at 320 k-points) on 4 vCPUs (Intel Xeon), summing to 69 s.", "BoltzTraP2, band interpolation and Boltzmann transport (6 atoms, 2 bands, 536 irreducible k-points): 7 s on 4 vCPUs (AMD EPYC).", "Together these used 5.1 vCPU-minutes."]}}